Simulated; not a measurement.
{"formula": "Tl3La2AcS6", "space_group": "C2/m", "property": "refractive index and optical absorption", "method": {"name": "r²SCAN+rVV10 by independent particles, moved to HSE06's gap, without excitons, local fields, phonons or spin–orbit coupling", "program": "dft", "known_error": "In our tests on 54 crystals with direct gaps over 1.2 eV, it missed the refractive index measured below the gap by 3% on average, while Abbe numbers were about a quarter too high, and absorption near the edge was often only half the measured."}, "notes": ["If p, d or f levels of Tl form a band edge, spin–orbit coupling mixes them, which can brighten a weak or forbidden transition, though not one that parity forbids, and can shrink the spread between polarisations. r²SCAN+rVV10 misplaces the f levels of La, so the transitions from or to them are unreliable.", "The onsets share the error of HSE06's gap. In our tests on 150 semiconductors to which it gave 1 to 4 eV, HSE06 missed the measured gap by 0.3 eV on average, and was up to about 1 eV too narrow in ionic ones.", "Coordinates of k are in the reciprocal axes of the conventional cell.", "The remaining notes are on the crystal's structure and ground state.", "The gap in r²SCAN+rVV10 is typically 20 to 30% too narrow, by our tests."], "caution": "Some of these results are doubtful; see the notes after them.", "structure": {"cell": {"a": 7.461, "b": 12.917, "c": 7.754, "beta": 108.69}, "sites": [["Tl", "2a", 0, 0, 0], ["Tl", "4g", 0, 0.3335, 0], ["La", "4h", 0, 0.1666, 0.5], ["Ac", "2d", 0, 0.5, 0.5], ["S", "4i", 0.2282, 0, 0.709], ["S", "8j", 0.2411, 0.3293, 0.7113]], "relaxed_in": "r²SCAN+rVV10", "starting_structure": "a calculated one from the Alexandria database"}, "values": {"refractive_index_at_long_wavelengths": 2.49, "electronic_permittivity": 6.2, "refractive_index_at_589_nm": 2.65, "birefringence_at_long_wavelengths": 0.003, "birefringence_at_589_nm": 0.002, "abbe_number": 12, "onset_of_direct_absorption_at_1_per_μm_eV": 3.43, "onset_above_band_gap_eV": 0.75, "onset_of_direct_absorption_at_10_per_μm_eV": 3.98, "direct_absorption_at_589_nm_per_μm": 0, "efficiency_of_an_ideal_solar_cell_0.5_μm_thick_by_direct_absorption_percent": 1.4}, "ground_state": {"method": "r²SCAN+rVV10", "program": "dft", "energy_above_hull_meV_per_atom": 22, "magnetic_order": "none"}, "notes_on_the_results": {"notes": ["Every transition is moved up by 0.50 eV, which makes the least direct gap 3.00 eV, as in HSE06. The band gap in HSE06 is 2.67 eV, and without phonons nothing is absorbed between the two.", "The transition across r²SCAN+rVV10's least direct gap, at the zone-boundary point k = (0, 0, 0.5), is weak: its Kane energy 2|p|²/m is 0.06 eV, as a mean over polarisations. The first transition at that point whose mean Kane energy is 1 eV or more lies 0.28 eV higher.", "Direct absorption that is under 1 per μm, but can still matter in a thick piece, begins at the least direct gap of 3.00 eV.", "Some polarisation reaches 1 per μm at 3.31 eV, and at 3.62 eV all of them do, a spread of 0.31 eV. The first polarisation lies perpendicular to the ab plane and the last along a, 89° apart.", "Up to 10 eV, the mean ε₂, smoothed by 0.1 eV, has peaks of 13 at 5.6 eV and 3.4 at 8.2 eV.", "Sunlight (AM1.5G) offers 4.3 mA/cm² above the band gap of 2.67 eV, of which a film 500 nm thick on a mirror, with no reflection at its front, absorbs 0.7 by direct transitions. With only the radiative loss of a perfect absorber with that gap, a film's efficiency would be 1.4%. With so indirect a gap a real film also absorbs with a phonon's help, as silicon does, and could be far more efficient.", "Spin–orbit coupling, which is left out, narrows the least direct gap by 0.15 eV, and may move the onsets by as much."]}, "run_times": {"this_property": ["HSE06 single point with band energies (12 atoms, 3×3×3 k-mesh, bands at 9 k-points): 32 s on 16 vCPUs (Intel Xeon).", "r²SCAN+rVV10 single point with independent-particle optics, 2 runs (12 atoms, 60 k-points): 70 s (1 k-point for the optics, 59 empty bands) and 25 min (99 empty bands, k·p interpolation between the k-points) on 4 vCPUs (Intel Xeon).", "Together these used 1.9 vCPU-hours."]}}